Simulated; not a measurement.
{"defect": "a vacancy of N", "passivant": "O", "place": "6.2 Å into the GaN from interface 2, the N face, (000-1), of GaN under Al₂O₃", "stack": "Al₂O₃ on GaN(0001)", "series": ["the passivants of one N vacancy (at N64, a vacancy of N) in a stack of Al₂O₃ on GaN(0001), by the passivant", "O at the N vacancy of GaN in a stack of Al₂O₃ on GaN(0001), by its depth at interface 1, the Ga face, (0001), of GaN under Al₂O₃"], "model": "The clean cell has 285 atoms and is 11.5 × 11.5 Å in the plane. It repeats 13 Å of GaN and 11 Å of amorphous Al₂O₃, with no vacuum. The cell is a periodic stack of 13 Å of GaN(0001), at its own r²SCAN lattice in the plane, and 11 Å of amorphous Al₂O₃, of about 3.2 g/cm³. The channel's two faces have 14 Ga–O, 12 N–Al, 3 N–H and 1 Ga–H bonds. The film has just enough oxygen to close every shell. The learned potentials NEP89 and PET-MAD melted the film and cooled it over about 110 ps, with restraints that kept the faces' chosen bonds, the layers and a small dipole, and hindered its crystallising. It was chosen from several such quenches for a clean gap and a weak field in the channel, in r²SCAN. r²SCAN made and undid 24 defects in it, to let it settle, and relaxed its atoms and its period. A real interface has many local structures, and this is only one model. The disorder of so small a cell leaves a built-in field of about 0.9 V/nm in the film, in HSE06, which shifts its levels with depth. The Al₂O₃ has partly ordered, following the crystal, with its O in five planes, so it is no true glass, though its band edges are taken as the glass's.", "method": "Plane-wave PAW DFT in our DFT code, with waves that fade out about a cutoff of 510 eV and end at 561, the one k-point (¼, ¼, ¼) and 0.01 eV of Gaussian smearing. The meta-GGA r²SCAN and the screened hybrid HSE06 each relaxed all the atoms, at a fixed lattice. The learned potential PET-MAD, which knows no charge, relaxed 86 starts of the bare defect and 52 with the passivant, and proposed their forms. Rough neutral single points, and then the relaxed states' orbitals, suggested which charges could be stable with the Fermi level between about -0.3 and 3.5 eV on HSE06's scale below. No charge past ±4 was tried, nor past ±2 in a cell that differs from the clean one only by an O atom or an added H. r²SCAN relaxed the likeliest forms, and any that were built by rule, with the charge +3, +2, +1, 0, −1, −2, −3 or −4 when bare and +1 or 0 with the passivant. In each charge that the bare defect or the passivated one held, it also relaxed any new form among the lowest two that another learned potential found from those forms and 32 or more distortions. For the bare and the passivated defect that search had two rounds, whose starts and forms are counted together, repeats included. The second had more and other distortions, and handed up to twice as many forms to r²SCAN. HSE06 relaxed the lowest of them, and further starts. Each charge's lowest state was then solved again with a free spin and a search for lower electronic states. A charge counts only if it stays at the defect, and its periodic images are removed by this study's own solution of Komsa and Pasquarello's model for layered dielectrics. The single points are only of the charges that HSE06 holds. So small a cell can't show a shallow level. A layer's band edges are calculated apart, in the same functional on a k-mesh, and lined up by the potential at its inner atoms. They are the bulk material's, and lack a thin layer's confinement, though a monolayer's are those of the lone sheet. A crystal's have r²SCAN's shift from spin–orbit coupling, which nothing else has, and a glass's lie in the tails of its bands. No energy has vibrations or temperature.", "known_errors": "Against 10 measured activation energies of H₂'s reaction with dangling bonds and of the H's loss, with zero-point terms, HSE06 was 0.35 eV off on average (16% of their size). That missed our marks, but beat predicting no change between like cases. The others' mean misses were: HISS 0.36 eV (17%), r²SCAN 0.39 eV (18%). At the Si and Ge of a channel, its barriers counted from H₂ in the gas were on average 0.33 eV too low (21%), and its energies to free an H atom 0.48 eV too high (18%). Some of the measured barriers count from H₂ dissolved in the oxide, which could move that first error by 0.1 eV (6%) either way. Those are all in Si, SiGe, SiC or SiO₂, and no other material's, passivant's or step's energy was checked. r²SCAN's anharmonic X–H stretches were on average 2.6% from 12 measured ones, some of them on free surfaces. That failed our check, as it did no better between like cases than predicting no change. Against 10 measured levels of dangling bonds at Si and SiC under SiO₂, HSE06 was 0.58 eV off on average (28% of the gap). That failed our check, as it did no better between like cases than predicting no change. On Si its +1/0 levels were on average 0.31 eV too low (28%), and its 0/−1 levels 0.13 eV too high (12%). On SiC those of a C adatom over a second-layer C, which may not be the measured centre, were 2.01 eV too high (62%). On the hollow site, which was tried afterwards, its +1/0 level was 0.43 eV too low (13%), and its 0/−1 level 0.92 eV too high (28%). Against 46 measured levels of main-group defects in bulk crystals, placed in the middle of such stacks' channels, HSE06 gave a value for 43, and was 0.13 eV off on average (7% of the gap). That missed our marks, but beat predicting no change between like cases. Against 24 measured levels of transition metals placed likewise, HSE06 was 0.18 eV off on average (13% of the gap). That passed our check. Against 9 measured levels in insulators, which are less surely assigned, HSE06 gave a value for 7, and was 0.54 eV off on average (8% of the insulator's calculated gap), mostly too low. That missed our marks, but beat predicting no change between like cases. Against 36 measured valence offsets at insulators, HSE06 was 0.73 eV off on average (36% of their size), mostly too low. That missed our marks, but beat predicting no change between like cases. HSE06's isotropic hyperfine couplings were a median of 22% from 9 measured ones. That missed our marks, but beat predicting no change between like cases. This stack's HSE06 barrier for holes from GaN into amorphous Al₂O₃, at its (0001) face, is 0.65 eV (60%) under the median of 5 laboratories' measurements, which span 1.4 eV. This stack's HSE06 barrier for holes from GaN into amorphous Al₂O₃, at its (000-1) face, is 0.56 eV (28%) under one laboratory's measurement. This stack's HSE06 barrier for electrons from GaN into amorphous Al₂O₃, at its (0001) face, is 0.40 eV (18%) under one laboratory's measurement. A 4×4 k-mesh moved r²SCAN's formation energies of seven defects by up to 0.03 eV (about 1%) in a stack on Si that is 12 Å wide, and a Si vacancy's by 0.18 eV (about 5%) in one of 11 Å. The search for forms had one round unless the method says two, and it can miss a lower one, above all in a glass. After one round, a harder search put some charge over 0.1 eV lower in r²SCAN in 18 of 70 random defects, by 0.55 eV on average (19% of those formation energies) and up to 1.3. After two, a third round did so in 8 of 50 others, by 0.47 eV on average (23% of those formation energies) and up to 1.0. A state with fewer than two unpaired electrons had our DFT code's light search for lower electronic states, and its standard one lowered none of 180 such states. In 139 defects, VASP's r²SCAN levels on the same structures differed by 0.02 eV on average (0.8% of the first layer's HSE06 gap). In 73 cases drawn at random, a wider search from another seed found a passivated form over 0.1 eV lower in r²SCAN for 21, by up to 3.44 eV (74% of its binding energy). In 69 cases, VASP's r²SCAN binding energy on the same structures differed by 0.03 eV on average (0.5%).", "notes": ["With the passivant: None of the other charges that were tried gave HSE06 a deep level in that range. This cell can't show a shallow level."], "conventions": "Edges, levels and orbitals count from each functional's own valence edge of GaN, where that layer comes nearest to the bare defect. A built-in field makes that edge vary with depth, which moves any energy that changes the charge. A binding energy is what it takes to remove the passivant, and a reaction energy is negative where passivation gives energy off. An energy at an edge or at mid-gap has the Fermi level there in GaN, and each defect in its lowest held charge. Atoms keep their numbers in the clean stack, added ones follow those, and z runs across the layers. Each near atom is at its periodic image nearest the defect, so a bond may cross the cell's edge. An IAO charge is an atom's charge in our DFT code's intrinsic atomic orbitals.", "band_edges_eV": {"HSE06": {"GaN": {"valence": 0.0, "conduction": 3.21}, "amorphous Al₂O₃": {"valence": -1.5, "conduction": 3.94}}, "HISS": {"GaN": {"valence": 0.0, "conduction": 4.06}, "amorphous Al₂O₃": {"valence": -1.75, "conduction": 4.76}}, "TASK": {"GaN": {"valence": 0.0, "conduction": 3.11}, "amorphous Al₂O₃": {"valence": -1.33, "conduction": 4.78}}, "r²SCAN": {"GaN": {"valence": 0.0, "conduction": 2.36}, "amorphous Al₂O₃": {"valence": -1.21, "conduction": 3.16}}, "G₀W₀ from HSE06, in the bulk crystal, on HSE06's scale, with no like correction to the defect's levels": {"known_error": "G₀W₀'s edges aren't shown to be better than the hybrids'. It has no vertex terms or vibrations, its gap of Si is 1.41 eV, or 26% over the 1.12 measured at room temperature, and a start from r²SCAN made seven crystals' gaps 6 to 15% narrower.", "GaN": {"valence": -0.8, "conduction": 3.11}}}, "binding_energy_eV": {"against a free O atom": {"with both in charge +1": {"HSE06": 7.88, "HISS": 8.16, "r²SCAN": 8.21}, "at the valence edge": {"HSE06": 7.09, "HISS": 6.59, "r²SCAN": 8.21}, "at mid-gap": {"HSE06": 7.88, "HISS": 8.16, "r²SCAN": 8.21}, "at the conduction edge": {"HSE06": 7.57, "HISS": 7.18, "r²SCAN": 8.19}}}, "reaction_energy_at_mid-gap_eV": {"exchanging atoms with O₂ molecules": {"HSE06": -5.16, "HISS": -5.63, "r²SCAN": -5.39}, "from H₂O, giving off H₂": {"HSE06": -2.55, "HISS": -2.87, "r²SCAN": -2.9}}, "effect on the gap of GaN": {"bare, it has a deep level in the gap; with the passivant, it has the charge +1 across the gap, as a fixed charge or an ionised donor": ["HSE06", "HISS", "r²SCAN"]}, "lowest_held_charges_as_the_Fermi_level_rises_through_that_gap": {"bare": {"HSE06": ["+3", "+1", "0", "−1"], "HISS": ["+3", "+1", "0", "−1"], "TASK": ["+1", "0", "−1"], "r²SCAN": ["+1", "0"]}, "passivated": {"HSE06": ["+1"], "HISS": ["+1"], "r²SCAN": ["+1"]}}, "charge_transition_levels_eV": {"bare": {"+3/+2, which are never the lowest together in HSE06": {"HSE06": 0.43, "HISS": 0.81, "TASK": -0.08, "r²SCAN": -0.15}, "+3/+1": {"HSE06": 0.39, "HISS": 0.79, "TASK": -0.16, "r²SCAN": -0.16}, "+2/+1, which are never the lowest together in HSE06": {"HSE06": 0.35, "HISS": 0.76, "TASK": -0.24, "r²SCAN": -0.17}, "+1/0": {"HSE06": 3.01, "HISS": 3.52, "TASK": 2.57, "r²SCAN": 2.34}, "0/−1": {"HSE06": 3.11, "HISS": 3.61, "TASK": 2.66, "r²SCAN": 2.52}}, "passivated": "No deep level was found."}, "agreement_of_the_functionals": {"spread_of_the_binding_energy_at_mid-gap": "0.33 eV, or 4% of HSE06's binding energy", "all_give_the_reaction_with_the_elements_one_sign": true, "all_give_one_effect_on_the_gap": true}, "bare_at_mid-gap_in_HSE06": [{"charge": "+1", "net_spin_moment_mu_B": 0, "atoms": [{"atom": "Ga82", "bonds_angstrom": {"N69": 1.93, "N97": 1.931, "N68": 1.933}, "bond_angles_degrees": [109.2, 109.9, 111.0], "iao_charge": 0.69, "iao_charge_in_the_clean_stack": 0.86}, {"atom": "Ga78", "bonds_angstrom": {"N73": 1.924, "N63": 1.93, "N93": 1.944}, "bond_angles_degrees": [110.1, 110.4, 111.5], "iao_charge": 0.7, "iao_charge_in_the_clean_stack": 0.85}, {"atom": "Ga79", "bonds_angstrom": {"N74": 1.924, "N65": 1.926, "N94": 1.929}, "bond_angles_degrees": [110.6, 110.8, 111.0], "iao_charge": 0.71, "iao_charge_in_the_clean_stack": 0.86}, {"atom": "Ga49", "bonds_angstrom": {"N37": 1.923, "N34": 1.924, "N33": 1.925}, "bond_angles_degrees": [110.9, 111.2, 111.5], "iao_charge": 0.71, "iao_charge_in_the_clean_stack": 0.86}], "distances_across_the_defect_angstrom": {"Ga82–Ga49": 3.17, "Ga82–Ga79": 3.21, "Ga82–Ga78": 3.23, "Ga79–Ga49": 3.23, "Ga78–Ga49": 3.24, "Ga78–Ga79": 3.24}, "largest_move_of_a_host_atom_angstrom": {"within 5 Å": 0.03, "beyond": 0.03}, "localised_orbitals": [{"eV": -0.25, "spin": "both", "filling": 1.0, "share_on_the_near_atoms": 0.75, "largest_shares": {"Ga82": 0.11, "Ga49": 0.1, "Ga78": 0.1, "Ga79": 0.1}}, {"eV": 3.48, "spin": "both", "filling": 0.0, "share_on_the_near_atoms": 0.59, "largest_shares": {"Ga78": 0.17, "Ga82": 0.08, "Ga49": 0.07, "Ga79": 0.04}}, {"eV": 3.62, "spin": "both", "filling": 0.0, "share_on_the_near_atoms": 0.68, "largest_shares": {"Ga49": 0.2, "Ga79": 0.1, "Ga82": 0.07, "N33": 0.06}}, {"eV": 3.72, "spin": "both", "filling": 0.0, "share_on_the_near_atoms": 0.74, "largest_shares": {"Ga79": 0.2, "Ga82": 0.13, "Ga78": 0.09, "Ga49": 0.05}}], "included_correction_for_periodic_images_eV": 0.11}], "passivated_in_HSE06": [{"charge": "+1", "net_spin_moment_mu_B": 0, "atoms": [{"atom": "O286", "bonds_angstrom": {"Ga82": 2.024, "Ga78": 2.032, "Ga49": 2.033, "Ga79": 2.034}, "bond_angles_degrees": [108.1, 109.5, 109.6, 109.6, 109.7, 110.4], "iao_charge": -0.7}], "new_bonds_angstrom": {"Ga49–O286": 2.03, "Ga78–O286": 2.03, "Ga79–O286": 2.03, "Ga82–O286": 2.02}, "largest_move_of_a_host_atom_angstrom": {"within 5 Å": 0.09, "beyond": 0.04}, "included_correction_for_periodic_images_eV": 0.11, "near_atoms_angstrom": {"O286": [0.0, 0.0, 0.0], "Ga82": [1.84, 0.55, 0.64], "Ga78": [-0.46, -1.86, 0.68], "Ga49": [0.01, 0.0, -2.03], "Ga79": [-1.38, 1.33, 0.68], "N97": [1.75, 0.53, 2.55], "N34": [-1.31, 1.29, -2.55], "N37": [1.77, 0.52, -2.56], "N33": [-0.44, -1.78, -2.58], "N74": [-3.07, 0.76, 0.0], "N73": [-2.2, -2.28, 0.0], "N94": [-1.31, 1.26, 2.59], "N63": [0.88, -3.05, -0.02], "N68": [3.08, -0.75, -0.03], "N65": [-0.87, 3.06, 0.01], "N69": [2.19, 2.31, -0.02], "N93": [-0.45, -1.78, 2.61]}}], "charges_tried_and_not_held_with_the_passivant": {"HSE06": {"0": "an electron lay in the stack's own empty states, wholly or in part"}, "r²SCAN": {"0": "an electron lay in the stack's own empty states, wholly or in part"}}, "run_times": ["r²SCAN relaxation in our DFT code, 30 runs (284 to 285 atoms): 92 to 870 s each on 16 vCPUs (AMD EPYC, AMD EPYC 9755, Intel Xeon).", "search of the defect's forms with the learned potential PET-MAD, 4 runs (284 to 285 atoms): 131 to 359 s each on 16 vCPUs (AMD EPYC, Intel Xeon).", "r²SCAN single point with a search for lower states in our DFT code, 6 runs (284 to 285 atoms): 141 to 674 s each on 16 vCPUs (AMD EPYC, Intel Xeon).", "r²SCAN rough single points on the proposed forms in our DFT code, 6 runs (284 to 285 atoms): 118 to 262 s each on 16 vCPUs (AMD EPYC 9755, Intel Xeon, Intel Xeon 6975P-C).", "relaxations with a learned potential, and not DFT, 12 runs (284 to 285 atoms): 5 to 13 s each on one shared H100.", "HSE06 relaxation in our DFT code (285 atoms): 342 s on 16 vCPUs (AMD EPYC).", "HSE06 single point with a search for lower states in our DFT code (285 atoms): 611 s on 32 vCPUs (AMD EPYC).", "HSE06 relaxation in our DFT code, 10 runs (284 to 285 atoms): 15 to 70 s each on one H100.", "HSE06 single point with a search for lower states in our DFT code, 6 runs (284 to 285 atoms): 39 to 49 s each on one H100.", "HISS single point with a search for lower states in our DFT code, 6 runs (284 to 285 atoms): 54 to 72 s each on one H100.", "HISS single point with a search for lower states in our DFT code (285 atoms): 607 s on 32 vCPUs (AMD EPYC).", "TASK single point with a search for lower states in our DFT code, 5 runs (284 atoms): 13 to 30 s each on one H100.", "TASK single point with a search for lower states in our DFT code (285 atoms): 132 s on 16 vCPUs (AMD EPYC).", "r²SCAN relaxation in our DFT code, 6 runs (285 atoms): 11 to 19 s each on one H100.", "r²SCAN single point with a search for lower states in our DFT code (285 atoms): 15 s on one H100."]}